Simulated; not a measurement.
{"material": "amorphous Dy₀.₇Hf₀.₃O₁.₆₅ on monolayer MoS₂", "family": "amorphous insulators on monolayer channels", "design": {"channel": "MoS2", "host": "Dy", "guest": "Hf", "share": 0.3, "nitrogen": 0}, "what": "one periodic stack of amorphous Dy₀.₇Hf₀.₃O₁.₆₅ and monolayer MoS₂, with two interfaces", "formula": "Dy28Hf12Mo12H8O70S24", "method": "A stack is periodic, with one perfect trigonal prismatic sheet of 12 formula units between the two faces of a film of the insulator. The film was melted and quenched alone by the learned potential PET-MAD, with every mass set to 25 u, and four hydrogens on each face, which extra anions balance (two H₂O in an oxide). Restraints kept it within 21 Å, the anions apart, and each hydrogen on an anion near its face. That potential, with D3's dispersion, laid the sheet on the film and set the stack's height. Then r²SCAN+rVV10 relaxed its atoms for up to about eight steps at Γ, and r²SCAN at one other k-point lined up the sheet and the film's middle by the potentials at their atoms. The insulator's edges are medians over 6 cells of the glass alone, which PET-MAD quenched and r²SCAN relaxed. They are from PBE0 with 1/ε∞ of exact exchange, in one snapshot of PET-MAD's zero-point and 300 K vibrations. The sheet is cut from the 2H crystal, as r²SCAN+rVV10 relaxes that. Its edges are the free sheet's in HSE06, each moved as spin–orbit coupling moves r²SCAN's. The code is our DFT code, but for the crystal, the spin–orbit shifts and the glass's ε∞, which are VASP's.", "check_against_measurements": {"summary": "This method failed its check, against 20 barriers for holes by photoemission on MoS₂ and WS₂ of one or more layers. A change of insulator was 1.31 eV off (root mean square), where 0.5 was allowed and predicting no change gives 1.28. The values were 1.0 eV off, and the worst, one each of TiO₂ and ZnO, 2.5 eV. Three changes of channel on silica were 0.95 eV off, against 0.57. Six conduction edges by internal photoemission were from 0.4 eV too low to 1.4 eV too high. These figures are from before hydrogen was tethered to the anions in the melt. The channel's gap, which the barrier for electrons subtracts, is unchecked, as are the density, the permittivity and the bonds.", "properties": {}}, "known_limit": "Where our DFT code holds a lanthanide's 4f shell in the core, it uses pslibrary's PAW files with an added f projector. That projector was set by agreement with VASP, so a repeat in VASP isn't wholly independent.", "caveats": ["The barriers rest on the dipoles of the film's faces, which the potential and the assumed amount of hydrogen set, and the standard errors leave that out. The potential feels no long-range field, and nothing keeps a film unpolarised. So a stack's barriers are for the film's middle, between faces whose own can differ by 2 eV. An insulator that is grown on a sheet may meet it quite differently, and its screening of the sheet's gap isn't included.", "A stack has a gap if r²SCAN gives it over 0.3 eV at its one k-point. The others are averaged in, and the mean is unsound if they are the majority.", "The learned potential treated Dy as Y. DFT has Dy with its 4f shell in the core, so the edges leave out any 4f levels.", "By our own rule, a cell is partly crystallised if its cations' strongest Bragg peak is over half a perfect crystal's. Glassy ones have 0.15 to 0.4 of it, and some lie between.", "The hybrid's gaps of these glasses can miss those of real films by about 2 eV either way. Silica's is 9.9 eV against a measured 8.9 (Afanas'ev and Stesmans, 2000).", "The quick quench leaves defects in some films, such as molecules of water, or silicon with under four anions."], "this_stack": {"electron_barrier_ev": 3.372, "hole_barrier_ev": 0.409, "r2scan_gap_at_one_k_point_ev": 1.18}, "mean_of_all_stacks": {"electron_barrier_ev": 3.273, "hole_barrier_ev": 0.509, "percent_with_a_gap": 100.0}, "partly_crystallised": false, "strongest_bragg_peak_of_the_cations": 0.324, "closest_pair_across_without_hydrogen": {"atoms": "S–O", "angstrom": 2.94}, "hydrogens_on_no_anion": 0, "oxygens_with_two_or_more_hydrogens": 0, "quench_ps": 14.1, "structure_from_learned_potential": {"lattice_angstrom": [[11.0, 0.0, 0.0], [-5.5, 9.526, 0.0], [0.0, 0.0, 24.676]], "sites_fractional": [["Mo", 0.1818, 0.671, 0.0589], ["S", 0.8439, 0.3346, 0.9992], ["S", 0.8461, 0.3363, 0.1233], ["Mo", 0.3457, 0.0036, 0.0597], ["S", 0.013, 0.6674, 0.9967], ["S", 0.0161, 0.6713, 0.1218], ["Mo", 0.1796, 0.1705, 0.0592], ["S", 0.8445, 0.8376, 0.9969], ["S", 0.8461, 0.837, 0.1214], ["Mo", 0.3468, 0.5043, 0.0593], ["S", 0.0127, 0.1714, 0.9964], ["S", 0.0135, 0.172, 0.1218], ["Mo", 0.5134, 0.838, 0.0596], ["S", 0.1798, 0.5036, 0.9961], ["S", 0.1806, 0.5062, 0.1222], ["Mo", 0.5129, 0.3363, 0.06], ["S", 0.1796, 0.0038, 0.9963], ["S", 0.1779, 0.0034, 0.1224], ["Mo", 0.6782, 0.669, 0.0595], ["S", 0.3474, 0.3372, 0.9965], ["S", 0.3461, 0.337, 0.1222], ["Mo", 0.8447, 0.0048, 0.0595], ["S", 0.5133, 0.6713, 0.9965], ["S", 0.513, 0.6712, 0.1225], ["Mo", 0.6765, 0.1675, 0.0608], ["S", 0.3474, 0.8384, 0.9963], ["S", 0.3464, 0.8375, 0.1224], ["Mo", 0.8454, 0.5032, 0.0604], ["S", 0.5126, 0.1701, 0.9972], ["S", 0.5104, 0.1691, 0.1233], ["Mo", 0.0131, 0.8367, 0.059], ["S", 0.6793, 0.5024, 0.997], ["S", 0.6787, 0.5037, 0.123], ["Mo", 0.0143, 0.3382, 0.0598], ["S", 0.6785, 0.0048, 0.9964], ["S", 0.6789, 0.0027, 0.1234], ["O", 0.8992, 0.0152, 0.2186], ["Dy", 0.9299, 0.7779, 0.3927], ["O", 0.7806, 0.1464, 0.3188], ["Hf", 0.2569, 0.4418, 0.6174], ["O", 0.1283, 0.7591, 0.3663], ["O", 0.5824, 0.7944, 0.6798], ["O", 0.2339, 0.2582, 0.4485], ["O", 0.8178, 0.6775, 0.6563], ["O", 0.3215, 0.2042, 0.7266], ["Hf", 0.9226, 0.7957, 0.591], ["O", 0.6104, 0.4516, 0.6989], ["O", 0.5017, 0.9252, 0.5761], ["O", 0.6503, 0.1827, 0.5256], ["O", 0.9821, 0.002, 0.7721], ["Hf", 0.5497, 0.1362, 0.5965], ["O", 0.4326, 0.0408, 0.6694], ["O", 0.0389, 0.3338, 0.6093], ["O", 0.114, 0.3074, 0.3392], ["Hf", 0.6525, 0.5611, 0.329], ["O", 0.7755, 0.004, 0.8565], ["Dy", 0.3033, 0.4766, 0.3087], ["O", 0.9449, 0.7286, 0.4751], ["Dy", 0.7815, 0.3388, 0.3443], ["Dy", 0.7267, 0.9557, 0.362], ["Dy", 0.4992, 0.9804, 0.4828], ["O", 0.8021, 0.9211, 0.6036], ["Dy", 0.5469, 0.2337, 0.7245], ["O", 0.9354, 0.4147, 0.2661], ["Dy", 0.9998, 0.5142, 0.5901], ["Dy", 0.4473, 0.283, 0.4043], ["O", 0.925, 0.7475, 0.8834], ["Dy", 0.5074, 0.5947, 0.7228], ["Dy", 0.0508, 0.6542, 0.2871], ["O", 0.1298, 0.9742, 0.4101], ["Dy", 0.9987, 0.5895, 0.8688], ["O", 0.26, 0.4453, 0.7016], ["O", 0.3173, 0.0254, 0.5709], ["O", 0.8881, 0.1381, 0.5335], ["O", 0.5751, 0.7719, 0.4956], ["O", 0.7302, 0.0544, 0.7352], ["Dy", 0.7579, 0.5248, 0.4868], ["O", 0.5992, 0.3543, 0.3337], ["Dy", 0.7861, 0.1768, 0.815], ["O", 0.7568, 0.3406, 0.7568], ["O", 0.0157, 0.9739, 0.5376], ["O", 0.9809, 0.5108, 0.6812], ["O", 0.9863, 0.0361, 0.3189], ["O", 0.7913, 0.4884, 0.5715], ["Dy", 0.8217, 0.9148, 0.7017], ["Dy", 0.8413, 0.8654, 0.8312], ["O", 0.9781, 0.2403, 0.4304], ["O", 0.079, 0.751, 0.5786], ["O", 0.8395, 0.3629, 0.8745], ["Hf", 0.9918, 0.1178, 0.5976], ["O", 0.751, 0.3507, 0.4315], ["O", 0.1142, 0.8879, 0.278], ["O", 0.3077, 0.4414, 0.5363], ["O", 0.4034, 0.9574, 0.3593], ["O", 0.2486, 0.6144, 0.599], ["O", 0.8563, 0.5796, 0.3376], ["Dy", 0.573, 0.7627, 0.5897], ["Hf", 0.0854, 0.1493, 0.3906], ["Dy", 0.1685, 0.9053, 0.4941], ["O", 0.2793, 0.1762, 0.3457], ["O", 0.0324, 0.9493, 0.6468], ["O", 0.7302, 0.7216, 0.763], ["O", 0.3017, 0.5699, 0.4213], ["O", 0.7674, 0.7803, 0.3134], ["Hf", 0.3138, 0.7498, 0.3837], ["O", 0.89, 0.9582, 0.4155], ["Dy", 0.2566, 0.0899, 0.6517], ["O", 0.0078, 0.6328, 0.7879], ["O", 0.5258, 0.0751, 0.7953], ["O", 0.4836, 0.547, 0.6263], ["Hf", 0.6447, 0.5021, 0.6179], ["O", 0.5215, 0.5447, 0.265], ["Dy", 0.1733, 0.5805, 0.7518], ["O", 0.0068, 0.3166, 0.7727], ["Dy", 0.3522, 0.2624, 0.5265], ["O", 0.9798, 0.4332, 0.5056], ["O", 0.209, 0.2257, 0.6014], ["O", 0.2432, 0.6386, 0.3115], ["Dy", 0.4923, 0.8897, 0.7361], ["O", 0.5192, 0.7761, 0.3833], ["O", 0.8867, 0.6856, 0.2317], ["Dy", 0.1585, 0.4127, 0.4747], ["O", 0.1924, 0.5978, 0.8491], ["O", 0.4998, 0.2961, 0.5967], ["Dy", 0.289, 0.8226, 0.6194], ["O", 0.3906, 0.1159, 0.4672], ["Hf", 0.2394, 0.9791, 0.3434], ["O", 0.5243, 0.4423, 0.4755], ["O", 0.2745, 0.7745, 0.7038], ["O", 0.1892, 0.3613, 0.2344], ["O", 0.6939, 0.2442, 0.6497], ["O", 0.699, 0.0407, 0.4436], ["Dy", 0.8794, 0.2779, 0.6946], ["O", 0.9771, 0.1416, 0.6789], ["Dy", 0.8091, 0.9324, 0.4954], ["O", 0.2913, 0.8094, 0.4615], ["Hf", 0.8261, 0.2432, 0.4782], ["O", 0.4631, 0.4858, 0.3681], ["Dy", 0.8418, 0.5656, 0.7304], ["O", 0.7196, 0.6759, 0.5569], ["Dy", 0.9739, 0.2062, 0.2687], ["Dy", 0.1261, 0.2162, 0.7476], ["Hf", 0.5062, 0.6177, 0.4386], ["O", 0.4112, 0.6841, 0.7727], ["Hf", 0.9266, 0.8864, 0.261], ["O", 0.6999, 0.6462, 0.4105], ["H", 0.8303, 0.6323, 0.2015], ["H", 0.8862, 0.4016, 0.2322], ["H", 0.552, 0.5923, 0.2308], ["H", 0.2336, 0.3638, 0.2006], ["H", 0.4557, 0.0543, 0.8226], ["H", 0.9212, 0.7657, 0.9214], ["H", 0.2888, 0.6259, 0.8557], ["H", 0.8173, 0.3301, 0.9114]]}, "structure_after_r2scan": {"lattice_angstrom": [[11.0, 0.0, 0.0], [-5.5, 9.526, 0.0], [0.0, 0.0, 24.676]], "sites_fractional": [["Mo", 0.2481, 0.6953, 0.0581], ["S", 0.9158, 0.3623, 0.9969], ["S", 0.9148, 0.3621, 0.1226], ["Mo", 0.4141, 0.0288, 0.0586], ["S", 0.0803, 0.6944, 0.9949], ["S", 0.0822, 0.6961, 0.1219], ["Mo", 0.247, 0.1953, 0.0588], ["S", 0.9137, 0.8638, 0.9961], ["S", 0.9148, 0.8631, 0.1214], ["Mo", 0.4146, 0.5293, 0.0588], ["S", 0.081, 0.1963, 0.9954], ["S", 0.0805, 0.1949, 0.1223], ["Mo", 0.5819, 0.8633, 0.0587], ["S", 0.2483, 0.5284, 0.9953], ["S", 0.249, 0.5306, 0.1222], ["Mo", 0.5804, 0.3615, 0.0588], ["S", 0.2475, 0.0291, 0.9953], ["S", 0.2469, 0.0282, 0.122], ["Mo", 0.7476, 0.6955, 0.0588], ["S", 0.4139, 0.362, 0.9956], ["S", 0.4137, 0.3621, 0.1222], ["Mo", 0.9138, 0.0302, 0.0589], ["S", 0.5815, 0.6961, 0.9954], ["S", 0.5815, 0.6963, 0.1222], ["Mo", 0.7469, 0.1947, 0.0592], ["S", 0.4152, 0.8628, 0.9951], ["S", 0.4142, 0.862, 0.1218], ["Mo", 0.9146, 0.5292, 0.0592], ["S", 0.581, 0.1953, 0.9954], ["S", 0.58, 0.1948, 0.1223], ["Mo", 0.0809, 0.8621, 0.0584], ["S", 0.7476, 0.5283, 0.9956], ["S", 0.7467, 0.528, 0.1219], ["Mo", 0.0829, 0.3628, 0.0593], ["S", 0.7476, 0.0299, 0.9952], ["S", 0.7476, 0.029, 0.1225], ["O", 0.9105, 0.0152, 0.2188], ["Dy", 0.9021, 0.7652, 0.3991], ["O", 0.7593, 0.132, 0.3175], ["Hf", 0.2487, 0.4395, 0.6121], ["O", 0.106, 0.7465, 0.3776], ["O", 0.5587, 0.791, 0.6787], ["O", 0.1787, 0.2326, 0.4631], ["O", 0.791, 0.6803, 0.6551], ["O", 0.2986, 0.2017, 0.7222], ["Hf", 0.8904, 0.7791, 0.5849], ["O", 0.5897, 0.448, 0.699], ["O", 0.4821, 0.9237, 0.5749], ["O", 0.6197, 0.18, 0.5229], ["O", 0.963, 0.9988, 0.763], ["Hf", 0.5265, 0.1304, 0.595], ["O", 0.4086, 0.0328, 0.6683], ["O", 0.0437, 0.3407, 0.5847], ["O", 0.0997, 0.2949, 0.3432], ["Hf", 0.6299, 0.5545, 0.3357], ["O", 0.77, 0.0026, 0.8546], ["Dy", 0.2869, 0.473, 0.3184], ["O", 0.9124, 0.7211, 0.4847], ["Dy", 0.7591, 0.3271, 0.3392], ["Dy", 0.6918, 0.9354, 0.3624], ["Dy", 0.4695, 0.9688, 0.4812], ["O", 0.7731, 0.9122, 0.5981], ["Dy", 0.5215, 0.2275, 0.7221], ["O", 0.9267, 0.4118, 0.2692], ["Dy", 0.9866, 0.5144, 0.5866], ["Dy", 0.4576, 0.2723, 0.4044], ["O", 0.9135, 0.743, 0.8783], ["Dy", 0.491, 0.5937, 0.7218], ["Dy", 0.0368, 0.6505, 0.2963], ["O", 0.0959, 0.9603, 0.4174], ["Dy", 0.9778, 0.5793, 0.8624], ["O", 0.2292, 0.4386, 0.6956], ["O", 0.2986, 0.0245, 0.5693], ["O", 0.8562, 0.128, 0.5292], ["O", 0.5433, 0.7604, 0.4953], ["O", 0.7095, 0.05, 0.7331], ["Dy", 0.7434, 0.5028, 0.4884], ["O", 0.5818, 0.3501, 0.3267], ["Dy", 0.7671, 0.1694, 0.8125], ["O", 0.7357, 0.3372, 0.7546], ["O", 0.9877, 0.9647, 0.5358], ["O", 0.9603, 0.4994, 0.6768], ["O", 0.9671, 0.0296, 0.3226], ["O", 0.7827, 0.5017, 0.5758], ["Dy", 0.8009, 0.9087, 0.6946], ["Dy", 0.8331, 0.8645, 0.8248], ["O", 0.9511, 0.2395, 0.4289], ["O", 0.0618, 0.7492, 0.5806], ["O", 0.8165, 0.3536, 0.8731], ["Hf", 0.9713, 0.1097, 0.5897], ["O", 0.6991, 0.3196, 0.4246], ["O", 0.1051, 0.8845, 0.2899], ["O", 0.3261, 0.4612, 0.5297], ["O", 0.3889, 0.9418, 0.3746], ["O", 0.2418, 0.6153, 0.5957], ["O", 0.836, 0.5718, 0.3416], ["Dy", 0.5428, 0.7526, 0.5876], ["Hf", 0.0606, 0.1384, 0.3965], ["Dy", 0.144, 0.8942, 0.4976], ["O", 0.2631, 0.1623, 0.3572], ["O", 0.0034, 0.946, 0.6409], ["O", 0.7085, 0.7234, 0.7601], ["O", 0.2668, 0.542, 0.4279], ["O", 0.7518, 0.7691, 0.3146], ["Hf", 0.2887, 0.7265, 0.3934], ["O", 0.859, 0.9464, 0.4155], ["Dy", 0.2279, 0.0777, 0.649], ["O", 0.9867, 0.6258, 0.7828], ["O", 0.5085, 0.0716, 0.7936], ["O", 0.464, 0.5439, 0.6291], ["Hf", 0.6196, 0.4954, 0.6176], ["O", 0.5002, 0.5466, 0.2719], ["Dy", 0.1509, 0.5702, 0.7469], ["O", 0.9821, 0.3099, 0.7702], ["Dy", 0.3318, 0.2455, 0.5242], ["O", 0.9256, 0.4282, 0.5007], ["O", 0.1932, 0.2224, 0.5985], ["O", 0.2195, 0.628, 0.3195], ["Dy", 0.4687, 0.8837, 0.7342], ["O", 0.4867, 0.7441, 0.3852], ["O", 0.9058, 0.6957, 0.2305], ["Dy", 0.1191, 0.392, 0.4857], ["O", 0.1719, 0.5892, 0.8461], ["O", 0.4781, 0.2917, 0.5975], ["Dy", 0.2719, 0.8184, 0.6176], ["O", 0.357, 0.0943, 0.464], ["Hf", 0.2239, 0.9666, 0.3579], ["O", 0.5084, 0.4127, 0.477], ["O", 0.2526, 0.7655, 0.7012], ["O", 0.1788, 0.3666, 0.2392], ["O", 0.6683, 0.2419, 0.6487], ["O", 0.6686, 0.0244, 0.4419], ["Dy", 0.8473, 0.2683, 0.6939], ["O", 0.9542, 0.1481, 0.6697], ["Dy", 0.7731, 0.9166, 0.4945], ["O", 0.2608, 0.7869, 0.4714], ["Hf", 0.7912, 0.2276, 0.473], ["O", 0.4398, 0.4626, 0.3761], ["Dy", 0.8226, 0.5589, 0.7247], ["O", 0.6818, 0.6591, 0.5557], ["Dy", 0.9632, 0.1991, 0.2735], ["Dy", 0.1025, 0.2148, 0.7391], ["Hf", 0.4672, 0.581, 0.4506], ["O", 0.3859, 0.677, 0.7715], ["Hf", 0.9229, 0.8843, 0.2666], ["O", 0.6745, 0.6298, 0.4172], ["H", 0.823, 0.6246, 0.2123], ["H", 0.892, 0.4083, 0.233], ["H", 0.5344, 0.6202, 0.2453], ["H", 0.2364, 0.3523, 0.2136], ["H", 0.4434, 0.0536, 0.8227], ["H", 0.9089, 0.7656, 0.9159], ["H", 0.2726, 0.632, 0.8429], ["H", 0.8007, 0.3207, 0.91]]}, "definitions": "The barrier for holes is the channel's valence edge less the insulator's, and that for electrons is the insulator's conduction edge less the channel's. By our own rule, the glass's valence edge passes over one filled level for every 20 anions, which in oxides usually puts it 0.2 to 0.7 eV under the highest, and with nitrogen can put it further. Its conduction edge passes over up to as many empty levels that are spread over fewer than ten atoms.", "run_times": ["r²SCAN and HSE06 on the channel in our DFT code, 2 runs (3 to 12 atoms): 8 to 30 s each on 16 vCPUs (AMD EPYC, Intel Xeon).", "melt, quench and vibrations of the glass with PET-MAD, 6 runs (98 atoms): 1,525 to 2,389 s each on 4 vCPUs (AMD EPYC).", "r²SCAN relaxation of the glass in our DFT code, 6 runs (98 atoms): 122 to 829 s each on 16 vCPUs (AMD EPYC).", "levels of the glass in our DFT code, once with HSE06 and twice with dielectric-dependent PBE0, 6 runs (98 atoms): 315 to 816 s each on 16 vCPUs (AMD EPYC, Intel Xeon).", "melt and quench of the film with PET-MAD, 16 runs (118 atoms): 1,806 to 2,232 s each on 4 vCPUs (AMD EPYC).", "relaxation of the sheet on the film with PET-MAD and D3, 16 runs (154 atoms): 450 to 944 s each on 4 vCPUs (AMD EPYC).", "r²SCAN+rVV10 relaxation of the stack in our DFT code, 16 runs (154 atoms): 80 to 267 s each on 16 vCPUs (AMD EPYC, Intel Xeon)."]}